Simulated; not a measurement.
{"material": "amorphous SiO₂/largely crystalline HfO₂ with an oxide layer of Y, at 10.9×10¹⁴ cations/cm²", "family": "thinner and thicker dipole layers between amorphous silica and largely crystalline hafnia", "design": {"dopant": "Y", "codopant": null, "share": 50, "cations": 12}, "added_cations_1e14_per_cm2": {"Y": 10.88}, "method": "Learned potentials made this structure. NEP89 quenched the two films, and PET-MAD relaxed them, and then, with every mass set to 25 u, melted the middle of the stack at 5000 K, held it at 3200 K for 4.5 ps, cooled it to 1400 K in 9 ps and then to 100 K, and relaxed it. r²SCAN at 500 eV (PAW, Γ point, dipole correction) then relaxed it for up to 12 steps, towards 0.12 eV/Å. Atoms tagged 0 stayed where the potentials put them, and those tagged 2 moved as one body. The undoped stacks' and crystalline oxides' values were calculated beforehand in the DFT code, with the same PAW files. A threshold shift is the vacuum step of a blank, which is the same stack with a layer of HfO₂, less this stack's. The blank's layer has as many cations as this one. What HSE06 adds to the blank is taken from a blank with eight. No cell was tested for whether bonds still join the silica to the hafnia.", "check_against_measurements": "At this dose the method failed its check. With La, Al and Y, mean shifts from the blank were 0.37 V off, where predicting no shift gives 0.29, though the three came out in the measured order. From the stack with no layer, which wasn't the check's zero, they were 0.20 V off. The measured values were interpolated or scaled from other doses, and the other elements and quantities are unchecked at this one. Measured with Y alone, in other stacks: −0.14 V for 0.1 nm of its oxide, and −0.22 V for 0.7 nm (Zheng et al., IEEE Transactions on Electron Devices, 2022).", "limits": "There is no silicon channel, gate metal or fixed charge, and the layer was put at the interface by hand. The potentials have no explicit long-range electrostatics. PET-MAD's energies favour large dipoles more than r²SCAN's do, so it probably exaggerates differences between layers. The slab's free faces can set its gap. The melt's height is fixed by an assumed volume for each oxide, which the added thickness mostly repeats.", "note": "This is one small glass. Its step scatters from glass to glass by 0.6 to 1.2 V, depending on the layer, so only the mean of many is a prediction. A state's shares are as the DFT code divides it among the atoms, and another division would give other shares.", "zero_of_the_shifts": "The blank only adds HfO₂ to HfO₂, which should shift nothing, yet its vacuum step lies 0.41 ± 0.05 V from that of the stack with no layer, for an unknown cause. So the zero of these shifts is unsure by about that much, and those from the blank were mostly more negative than the measured ones.", "threshold_shift_of_all_cells_V": {"mean": -0.667, "standard_error": 0.079, "cells": 128, "mean_from_the_stack_with_no_layer": -0.257}, "r2SCAN": {"vacuum_step_hafnia_less_silica_eV": -0.877, "slab_gap_eV": 4.107, "highest_filled_state_shares": {"O": 0.94, "Si": 0.01, "Hf": 0.0, "Y": 0.05}, "lowest_empty_state_shares": {"O": 0.4, "Si": 0.0, "Hf": 0.59, "Y": 0.01}, "threshold_shift_V": -0.969, "largest_force_left_eV_per_angstrom": 0.969, "dopants": {"Y": {"effective_coordination_number": 5.75, "oxygen_bond_angstrom": 2.29, "share_of_its_oxygens_on_Si": 0.33, "share_of_its_oxygens_on_Hf": 0.67}}, "Si_O_Si_bridges": 42, "oxygens_on_one_Si": 12, "O_O_bonds": 0}, "structure_from_the_learned_potentials": {"cell_angstrom": [10.5, 10.5, 31.0], "elements": "O O Si O O O O Si Si O O Si O O O Si O O Si Si Si O O Si O O O Si O O Si Si O O O O O Si Si O O O Si Si O O Si O O Si O O O O O O O O O Si O Si Si O O O O Si Si O O Si O Hf O Hf O Hf Hf O O Hf Hf O O O O Hf O O O O O O O Hf O Hf O Hf O Hf O O Hf O O Hf O O O Hf O Hf O O O O O Hf O O O Hf O O O O Hf Hf O Hf Hf Hf O O O Hf O O O O O Hf O O Y O O O Y O O O Y Y O O O O Y O O Y Y O Y Y Y Y Y O O O", "tags": "011101000101001110010010000011001100010010101110111010100001101011110111112211121121222211222112111112122111222222221111121112121221121222211222111111111111111111111111111111", "positions_angstrom": [[2.293, 9.936, 7.441], [8.67, 9.318, 11.793], [2.849, 3.578, 16.474], [2.688, 5.506, 11.17], [10.026, 10.475, 7.646], [4.698, 6.64, 15.622], [7.614, 9.796, 6.337], [3.198, 8.731, 6.847], [0.568, 2.601, 8.914], [1.525, 0.709, 14.027], [9.346, 1.275, 5.549], [3.052, 6.599, 15.695], [1.461, 1.271, 8.922], [9.196, 4.045, 5.681], [6.136, 2.328, 13.191], [6.558, 6.189, 10.066], [2.856, 4.332, 17.966], [6.15, 9.936, 8.493], [1.002, 10.329, 8.341], [8.471, 5.148, 12.15], [3.392, 6.002, 7.723], [3.493, 7.612, 8.0], [7.804, 4.411, 13.391], [0.441, 7.893, 6.046], [5.853, 1.203, 6.531], [0.282, 7.858, 7.688], [1.754, 5.787, 7.789], [6.083, 5.442, 6.988], [6.923, 7.655, 10.705], [1.06, 7.541, 12.384], [0.398, 6.431, 8.498], [9.341, 2.633, 6.47], [7.68, 5.157, 10.682], [4.441, 3.356, 11.023], [2.081, 8.043, 5.774], [0.166, 2.857, 7.372], [4.703, 9.292, 6.365], [3.947, 4.8, 10.382], [6.062, 10.117, 6.876], [10.09, 9.16, 5.465], [9.763, 4.567, 18.132], [6.029, 2.026, 8.992], [1.844, 6.928, 11.158], [9.2, 10.286, 6.241], [1.211, 9.434, 9.666], [1.257, 3.792, 9.804], [2.16, 1.293, 12.695], [9.614, 5.577, 7.903], [1.268, 2.538, 12.144], [5.022, 2.211, 12.045], [9.904, 2.388, 10.105], [6.267, 6.156, 8.431], [2.574, 4.982, 15.575], [4.55, 5.86, 6.522], [3.706, 1.661, 12.793], [10.116, 6.56, 5.535], [7.469, 5.895, 6.215], [5.995, 3.833, 6.992], [8.076, 2.392, 7.45], [5.443, 0.546, 9.541], [2.132, 7.632, 14.929], [9.087, 5.544, 6.326], [0.298, 3.35, 11.125], [3.85, 4.76, 8.693], [2.101, 10.449, 11.728], [3.008, 8.07, 10.76], [5.152, 5.804, 10.734], [2.66, 9.609, 10.428], [6.465, 2.39, 7.474], [9.953, 4.481, 11.869], [0.637, 6.655, 10.042], [7.721, 8.038, 12.097], [6.585, 4.535, 17.697], [9.876, 8.698, 20.177], [4.631, 0.602, 23.525], [8.123, 1.863, 25.104], [10.075, 9.565, 14.922], [1.152, 6.216, 21.5], [2.842, 3.467, 20.018], [6.369, 3.014, 25.533], [2.89, 7.188, 21.604], [7.958, 0.874, 17.636], [9.869, 4.449, 24.002], [6.547, 7.333, 17.786], [4.631, 5.851, 23.52], [9.876, 0.573, 25.478], [1.12, 0.607, 23.521], [4.625, 7.111, 25.101], [9.934, 9.959, 21.789], [10.081, 0.555, 17.283], [9.879, 8.264, 25.531], [8.127, 8.579, 23.718], [4.628, 8.578, 23.713], [9.885, 7.322, 21.7], [6.247, 1.864, 18.15], [4.624, 1.863, 25.104], [6.022, 2.034, 20.931], [4.689, 5.975, 21.413], [8.286, 10.004, 19.462], [6.536, 3.388, 19.479], [2.924, 1.965, 21.391], [1.121, 1.864, 25.103], [1.195, 4.815, 20.009], [1.12, 3.331, 23.712], [1.122, 7.114, 25.098], [3.277, 1.848, 18.722], [9.824, 4.763, 21.807], [9.836, 3.61, 20.087], [6.38, 0.573, 25.476], [4.623, 3.325, 23.709], [2.873, 5.822, 25.464], [9.876, 9.701, 24.005], [8.119, 5.857, 23.521], [2.872, 4.444, 23.999], [8.121, 3.33, 23.714], [1.115, 5.854, 23.518], [4.718, 4.469, 19.828], [9.942, 2.102, 21.566], [6.38, 7.233, 21.447], [8.275, 6.002, 17.841], [4.668, 10.06, 19.586], [2.873, 8.261, 25.53], [6.306, 9.992, 21.816], [4.636, 0.639, 21.373], [8.417, 7.31, 19.655], [6.374, 5.822, 25.477], [7.996, 4.804, 19.885], [6.373, 8.263, 25.535], [1.394, 1.112, 18.069], [6.379, 9.697, 24.007], [8.131, 0.606, 23.523], [1.084, 0.925, 21.413], [8.06, 6.119, 21.457], [6.372, 4.448, 24.004], [7.75, 5.966, 15.851], [9.871, 3.015, 25.531], [2.873, 0.572, 25.472], [8.125, 7.111, 25.105], [2.872, 3.013, 25.529], [6.387, 4.747, 21.91], [2.472, 10.136, 17.262], [1.126, 8.581, 23.707], [9.87, 5.823, 25.474], [2.876, 9.697, 24.004], [8.39, 2.278, 19.393], [4.227, 2.808, 16.145], [7.434, 0.442, 12.834], [3.907, 10.443, 9.74], [1.001, 10.197, 19.708], [2.848, 9.963, 21.805], [4.798, 5.896, 17.941], [5.764, 0.906, 11.148], [8.175, 2.122, 15.991], [6.655, 10.064, 16.78], [0.162, 9.434, 12.857], [0.86, 8.704, 16.328], [2.948, 4.656, 21.826], [2.78, 7.004, 17.299], [9.309, 1.08, 13.216], [1.535, 2.556, 16.487], [10.205, 1.376, 15.116], [0.998, 7.469, 19.692], [4.537, 7.173, 19.652], [6.637, 7.818, 15.598], [6.424, 8.578, 19.694], [8.595, 6.742, 12.537], [4.565, 0.784, 17.365], [1.031, 5.815, 18.052], [8.066, 0.908, 21.293], [6.976, 3.84, 15.26], [2.89, 8.68, 19.958], [6.843, 8.621, 13.386], [9.977, 7.216, 17.305], [0.977, 2.368, 19.645]]}, "structure_after_r2SCAN": {"cell_angstrom": [10.5, 10.5, 31.0], "elements": "O O Si O O O O Si Si O O Si O O O Si O O Si Si Si O O Si O O O Si O O Si Si O O O O O Si Si O O O Si Si O O Si O O Si O O O O O O O O O Si O Si Si O O O O Si Si O O Si O Hf O Hf O Hf Hf O O Hf Hf O O O O Hf O O O O O O O Hf O Hf O Hf O Hf O O Hf O O Hf O O O Hf O Hf O O O O O Hf O O O Hf O O O O Hf Hf O Hf Hf Hf O O O Hf O O O O O Hf O O Y O O O Y O O O Y Y O O O O Y O O Y Y O Y Y Y Y Y O O O", "tags": "011101000101001110010010000011001100010010101110111010100001101011110111112211121121222211222112111112122111222222221111121112121221121222211222111111111111111111111111111111", "positions_angstrom": [[2.293, 9.936, 7.441], [8.492, 9.568, 11.282], [3.371, 3.966, 15.587], [2.748, 5.597, 11.166], [10.026, 10.475, 7.646], [5.283, 6.819, 14.886], [7.614, 9.796, 6.337], [3.198, 8.731, 6.847], [0.568, 2.601, 8.914], [1.47, 0.524, 13.821], [9.346, 1.275, 5.549], [3.658, 6.996, 14.992], [1.461, 1.271, 8.922], [9.196, 4.045, 5.681], [6.26, 2.249, 13.097], [6.571, 6.201, 10.002], [3.352, 4.55, 17.139], [6.15, 9.936, 8.493], [1.002, 10.329, 8.341], [8.566, 5.388, 11.882], [3.392, 6.002, 7.723], [3.493, 7.612, 8.0], [7.703, 4.574, 12.911], [0.441, 7.893, 6.046], [5.853, 1.203, 6.531], [0.282, 7.858, 7.688], [1.754, 5.787, 7.789], [6.083, 5.442, 6.988], [6.742, 7.737, 10.469], [1.003, 7.76, 12.304], [0.398, 6.431, 8.498], [9.341, 2.633, 6.47], [7.918, 5.365, 10.368], [4.36, 3.284, 11.076], [2.081, 8.043, 5.774], [0.166, 2.857, 7.372], [4.703, 9.292, 6.365], [3.966, 4.764, 10.405], [6.062, 10.117, 6.876], [10.09, 9.16, 5.465], [10.367, 4.701, 17.184], [6.029, 2.026, 8.992], [1.865, 7.012, 11.179], [9.2, 10.286, 6.241], [1.211, 9.443, 9.676], [1.33, 3.737, 9.84], [2.272, 1.283, 12.655], [9.614, 5.577, 7.903], [1.337, 2.649, 12.308], [5.088, 2.116, 12.024], [9.924, 2.441, 10.109], [6.267, 6.156, 8.431], [2.942, 5.438, 14.857], [4.55, 5.86, 6.522], [3.802, 1.594, 12.9], [10.116, 6.56, 5.535], [7.469, 5.895, 6.215], [5.995, 3.833, 6.992], [8.076, 2.392, 7.45], [5.465, 0.539, 9.541], [2.802, 8.096, 14.268], [9.087, 5.544, 6.326], [0.328, 3.374, 11.153], [3.85, 4.76, 8.693], [2.17, 10.655, 11.509], [3.045, 8.126, 10.752], [5.286, 5.615, 10.763], [2.738, 9.645, 10.347], [6.465, 2.39, 7.474], [10.063, 4.617, 11.822], [0.671, 6.684, 10.037], [7.619, 8.29, 11.7], [7.144, 4.666, 16.941], [10.459, 8.799, 19.232], [5.206, 0.663, 22.594], [8.698, 1.925, 24.173], [9.547, 9.542, 14.059], [1.729, 6.316, 20.584], [3.37, 3.614, 19.072], [6.944, 3.076, 24.602], [3.464, 7.278, 20.666], [8.474, 0.986, 16.793], [10.444, 4.51, 23.07], [7.135, 7.484, 17.009], [5.205, 5.912, 22.588], [10.45, 0.634, 24.547], [1.694, 0.668, 22.589], [5.2, 7.172, 24.17], [10.505, 10.051, 20.845], [10.596, 0.902, 16.245], [10.453, 8.325, 24.6], [8.701, 8.641, 22.786], [5.202, 8.639, 22.781], [10.469, 7.428, 20.806], [6.759, 1.992, 17.297], [5.198, 1.925, 24.173], [6.59, 2.077, 20.044], [5.249, 6.066, 20.514], [8.839, 10.132, 18.486], [7.092, 3.533, 18.705], [3.51, 2.037, 20.395], [1.695, 1.925, 24.172], [1.73, 4.962, 19.072], [1.694, 3.392, 22.78], [1.697, 7.176, 24.166], [3.817, 2.034, 17.699], [10.41, 4.845, 20.905], [10.433, 3.722, 19.165], [6.954, 0.634, 24.544], [5.197, 3.386, 22.778], [3.447, 5.883, 24.532], [10.45, 9.762, 23.073], [8.693, 5.918, 22.589], [3.446, 4.506, 23.068], [8.695, 3.391, 22.782], [1.689, 5.916, 22.586], [5.254, 4.586, 18.938], [10.527, 2.194, 20.632], [6.974, 7.279, 20.641], [8.834, 6.095, 17.022], [5.231, 10.193, 18.626], [3.448, 8.323, 24.598], [6.874, 10.053, 20.88], [5.184, 0.72, 20.475], [8.976, 7.44, 18.821], [6.948, 5.883, 24.546], [8.622, 4.916, 19.0], [6.948, 8.324, 24.603], [1.967, 1.282, 17.081], [6.953, 9.758, 23.076], [8.706, 0.667, 22.591], [1.666, 1.004, 20.458], [8.681, 6.225, 20.57], [6.946, 4.51, 23.072], [8.378, 6.062, 15.133], [10.445, 3.076, 24.6], [3.448, 0.633, 24.54], [8.699, 7.172, 24.174], [3.446, 3.074, 24.598], [6.972, 4.754, 20.928], [2.974, 10.28, 16.36], [1.7, 8.642, 22.776], [10.444, 5.884, 24.542], [3.451, 9.758, 23.073], [8.937, 2.403, 18.498], [4.849, 3.464, 15.253], [7.739, 0.472, 13.336], [3.917, 10.436, 9.565], [1.539, 10.339, 18.736], [3.414, 10.03, 20.847], [5.377, 6.06, 17.098], [5.683, 0.825, 11.136], [8.49, 2.212, 15.118], [7.203, 10.288, 15.735], [-0.041, 9.743, 12.09], [1.041, 9.109, 15.108], [3.487, 4.74, 20.908], [3.468, 7.267, 16.646], [9.551, 1.345, 12.641], [2.153, 2.839, 15.485], [10.548, 2.246, 14.369], [1.557, 7.586, 18.82], [5.173, 7.315, 18.837], [7.41, 7.976, 14.87], [6.999, 8.657, 18.94], [8.551, 7.019, 12.243], [5.125, 0.69, 16.635], [1.584, 6.08, 17.075], [8.649, 1.001, 20.379], [6.989, 3.92, 14.778], [3.453, 8.747, 18.942], [6.772, 8.871, 12.958], [10.533, 7.538, 16.451], [1.548, 2.483, 18.71]]}, "run_times": ["melt and quench of 2 cells with the learned potential PET-MAD, 64 runs (174 atoms): 2,222 to 5,512 s each on 4 vCPUs (AMD EPYC, Intel Xeon).", "r²SCAN relaxation, 128 runs (174 atoms): 111 to 937 s each on 16 vCPUs (AMD EPYC, Intel Xeon).", "HSE06 single point, 4 runs (174 atoms): 446 to 554 s each on 16 vCPUs (AMD EPYC)."]}